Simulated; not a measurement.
{"formula": "YMgNi17", "space_group": "R3m", "property": "relaxed structure and formation energy", "method": {"name": "r²SCAN", "program": "dft", "known_error": "On magnetic metals in our tests, it missed measured formation enthalpies by 0.08 eV per atom and volumes by 2% on average. Its competing phases and elements may have used any of our builds. Put on one zero, their energies agreed within 0.13 meV per atom in nine of ten, but about one magnetic run in fifty ended in another state."}, "notes": ["A learned potential took the relaxation's first steps, and DFT finished it. No distortion of lower symmetry was looked for, except any that an order of spins or orbitals brings, so the crystal may be unstable against one.", "The hull is built from a list of measured and predicted phases of these elements, in the same method. Most of those were relaxed by a learned potential and then loosely by DFT, which in a few left the potential's cell as it was.", "In our tests the cohesive energies of 22 transition metals missed by 0.4 eV per atom on average, and a compound carries its elements' errors in proportion.", "The states at the Fermi level are averaged over about 0.1 eV.", "A label such as Ni1 counts that element's sites, in the structure's order.", "The formation energy is relative to hcp Y (ferromagnetic in r²SCAN, unlike the real metal; the moments lower that metal by about 40 meV per Y atom), hcp Mg and ferromagnetic fcc Ni.", "Our list of phases has no other structure of this formula, so none was compared.", "r²SCAN can give a metal moments that are too large, or that the real one lacks, and can choose the wrong order."], "values": {"formation_energy_eV_per_atom": -0.064, "energy_above_hull_meV_per_atom": 56, "cohesive_energy_eV_per_atom": 4.53, "band_gap_eV": 0.0, "states_at_fermi_level_per_eV_per_atom": 0.98, "unenhanced_sommerfeld_coefficient_mJ_per_K2_per_mol_of_atoms": 2.32, "density_g_per_cm3": 8.08, "volume_Å3_per_atom": 12.01, "magnetic_order": "ferromagnetic", "kind_of_order_is_decided_in_this_method": true, "net_moment_μB_per_formula_unit": 9.68, "dimensions_of_bonding": 3, "is_polar": true, "nearest_neighbours_Å": {"Ni–Ni": 2.33, "Mg–Ni": 2.85, "Y–Ni": 2.9}, "neighbours": {"Y": "19 Ni at 2.90 to 3.12 Å", "Mg": "19 Ni at 2.85 to 3.15 Å", "Ni1": "13 Ni (1 at 2.35, 6 at 2.50 and 6 at 2.68 Å) and 1 Mg at 2.85 Å", "Ni2": "13 Ni at 2.35 to 2.66 Å and 1 Y at 2.91 Å", "Ni3": "10 Ni at 2.33 to 2.50 Å, 1 Y at 3.12 Å and 1 Mg at 3.15 Å [icosahedron]", "Ni4": "9 Ni at 2.35 to 2.50 Å, 1 Y at 2.95 Å and 2 Mg at 3.00 and 3.15 Å [distorted icosahedron]", "Ni5": "9 Ni at 2.37 to 2.59 Å, 1 Mg at 2.89 Å and 2 Y at 3.07 and 3.09 Å [distorted icosahedron]", "Ni6": "10 Ni at 2.33 to 2.68 Å, 1 Mg at 2.88 Å and 1 Y at 2.90 Å [distorted icosahedron]"}, "shortest_distances_of_other_pairs_Å": {"Y–Mg": 3.78}, "lowest_mixture_of_other_formulas": [{"formula": "Ni", "share_of_atoms": 0.526}, {"formula": "YMg2Ni9", "space_group": "R-3m", "share_of_atoms": 0.316, "formation_energy_eV_per_atom": -0.232, "structure_is_by_analogy": true}, {"formula": "YNi5", "space_group": "P6/mmm", "share_of_atoms": 0.158, "formation_energy_eV_per_atom": -0.292, "structure_is_from": "the Materials Project"}], "energy_above_that_mixture_meV_per_atom": 56}, "structure": {"cell": {"a": 8.155, "c": 11.889}, "sites": [["Y", "3a", 0, 0, 0.0004], ["Mg", "3a", 0, 0, 0.3182], ["Ni", "3a", 0, 0, 0.5581], ["Ni", "3a", 0, 0, 0.756], ["Ni", "9b", 0.168, 0.832, 0.4925], ["Ni", "9b", 0.1691, 0.8309, 0.1453], ["Ni", "9b", 0.1693, 0.8307, 0.839], ["Ni", "18c", 0.04, 0.3717, 0.3255]], "relaxed_in": "r²SCAN", "before_relaxation": {"source": "a calculated one from the Alexandria database", "space_group": "R3m", "cell": {"a": 8.232, "c": 12.022}, "sites": [["Y", "3a", 0, 0, 0], ["Mg", "3a", 0, 0, 0.3186], ["Ni", "3a", 0, 0, 0.5575], ["Ni", "3a", 0, 0, 0.7564], ["Ni", "9b", 0.1681, 0.8319, 0.4925], ["Ni", "9b", 0.1691, 0.8309, 0.1449], ["Ni", "9b", 0.1695, 0.8305, 0.8391], ["Ni", "18c", 0.0388, 0.3706, 0.3255]]}}, "run_times": {"relaxation_and_ground_state": ["The learned potential PET-OMat, first guess at the structure, which DFT may not use (19 atoms): 7 s on 4 vCPUs (AMD EPYC).", "r²SCAN single point, 2 runs (19 atoms): 15 s (175 k-points, light settings) and 22 s (50 k-points, spin-polarised) on 4 vCPUs (AMD EPYC).", "r²SCAN single point, 14 runs (19 atoms): from 10 s to 63 s (both of those: 175 k-points, spin-polarised, light settings) on 16 vCPUs, summing to 4.5 min.", "r²SCAN relaxation, 2 runs (19 atoms, 175 k-points): 17 s (5 steps) and 32 s (spin-polarised, 4 steps) on 16 vCPUs (AMD EPYC).", "r²SCAN single point with band energies (19 atoms, 500 k-points, bands at 110 k-points, spin-polarised): 2.0 min on 16 vCPUs (Intel Xeon).", "Together these used 2.0 vCPU-hours."]}}